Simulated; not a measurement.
{"formula": "Mg5Pt6Sb", "space_group": "Immm", "property": "Mössbauer parameters", "of": {"nucleus": "121Sb"}, "method": {"name": "r²SCAN", "program": "dft", "known_error": "In our tests its isomer shifts missed 16 measured ones by 0.5 mm/s on average, and its quadrupole couplings missed 83 measured ones of various elements, three of them Sb's, by 10% in the median."}, "notes": ["The parameters are for atoms at rest. Velocities are for the γ ray of 37.13 keV. The coupling is eQVzz, for the ground level's tabulated quadrupole moment Q of −543 mb (Stone, IAEA, INDC(NDS)-0833, 2021).", "The isomer shift is against InSb, from the density at the nucleus by a straight line that is fitted to the measured shifts of 16 sites. In our tests that line put InSb itself at +0.47 mm/s, and not at zero. How well it ranks similar crystals hasn't been tested.", "Spin–orbit coupling is left out, which can move the gradients at and beside Pt and Sb. In our tests it moved some heavy elements' by next to nothing, and Bi's in Bi₂Se₃ by over half."], "values": {"sites": {"Sb": {"isomer_shift_mm_per_s": 1.71, "quadrupole_coupling_mm_per_s": -2.6, "Vzz_1e21_V_per_m2": 5.94, "asymmetry": 0.76, "Vzz_axis": "along b"}}}, "structure": {"cell": {"a": 4.175, "b": 7.368, "c": 12.461}, "sites": [["Mg", "2a", 0, 0, 0], ["Mg", "4i", 0, 0, 0.3279], ["Mg", "4j", 0.5, 0, 0.1647], ["Pt", "4h", 0, 0.2531, 0.5], ["Pt", "8l", 0, 0.2503, 0.1678], ["Sb", "2d", 0.5, 0, 0.5]], "relaxed_in": "r²SCAN", "starting_structure": "a calculated one from the Alexandria database"}, "ground_state": {"method": "r²SCAN", "program": "dft", "energy_above_hull_meV_per_atom": 50, "magnetic_order": "none"}, "notes_on_the_results": {"notes": ["By Löwdin's projections, Sb's valence shell holds 1.69 s and 3.74 p electrons, of which the p orbital along the axis of Vzz holds 1.18 electrons, and the two across it 1.28 each on average. These counts move charge from anions to cations, so they compare only between sites with like neighbours, and to about 0.03 electron. In our tests an imbalance of under 0.2 electron followed the gradient poorly. In a few test crystals an s electron was worth about −19 mm/s of shift, and a p electron +1."]}, "run_times": {"this_property": ["r²SCAN single point with electric field gradients, 2 runs (12 atoms): 7 s (480 k-points) and 10 s (1,080 k-points) on 16 vCPUs (AMD EPYC).", "r²SCAN single point (12 atoms, 480 k-points): 8 s on 16 vCPUs (AMD EPYC).", "Together these used 6.7 vCPU-minutes."]}}